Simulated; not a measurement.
{"formula": "Cr8O21", "space_group": "P-1", "property": "relaxed structure and formation energy", "method": {"name": "r²SCAN+U (U = 1 eV on Cr)", "program": "dft", "known_error": "On oxides and halides with a U in our tests, it missed measured formation enthalpies by 0.03 eV per atom and volumes by 1% on average. Its competing phases and elements may have used any of our builds. Put on one zero, their energies agreed within 0.13 meV per atom in nine of ten, but about one magnetic run in fifty ended in another state."}, "notes": ["The hull is built from a list of measured and predicted phases of these elements, in the same method. Most of those were relaxed by a learned potential and then loosely by DFT, which in a few left the potential's cell as it was.", "The energies of the metals with a U, and of O₂, F₂ and Cl₂, each have a shift that is fitted to measured formation enthalpies.", "A label such as Cr1 counts that element's sites, in the structure's order.", "The formation energy is relative to Cr's fitted energy and O₂'s fitted energy.", "Our list of phases has no other structure of this formula, so none was compared.", "Its gap is called direct or indirect in the zone of the magnetic cell, which is twice as large as the crystal's primitive cell and folds its bands.", "In our tests on oxides, the gap in r²SCAN with a U missed measured ones by 0.5 eV on average, and was about as often too wide as too narrow.", "r²SCAN+U can choose the wrong magnetic order, or give one to a crystal that really has none."], "structure": {"cell": {"a": 5.343, "b": 6.605, "c": 12.252, "alpha": 74.7, "beta": 89.04, "gamma": 77.05}, "sites": [["Cr", "2i", 0.1344, 0.3856, 0.2449], ["Cr", "2i", 0.2059, 0.166, 0.6012], ["Cr", "2i", 0.2362, 0.763, 0.0246], ["Cr", "2i", 0.3658, 0.6379, 0.5758], ["O", "1a", 0, 0, 0], ["O", "2i", 0.062, 0.7263, 0.4763], ["O", "2i", 0.1528, 0.5826, 0.703], ["O", "2i", 0.1156, 0.5503, 0.1061], ["O", "2i", 0.1485, 0.1429, 0.7288], ["O", "2i", 0.2373, 0.1447, 0.2455], ["O", "2i", 0.3353, 0.931, 0.5791], ["O", "2i", 0.3173, 0.7122, 0.9094], ["O", "2i", 0.3293, 0.4529, 0.3238], ["O", "2i", 0.4145, 0.3395, 0.5582], ["O", "2i", 0.4774, 0.7851, 0.087]], "relaxed_in": "r²SCAN+U (U = 1 eV on Cr)", "before_relaxation": {"source": "a calculated one from the Materials Project", "space_group": "P-1", "cell": {"a": 5.523, "b": 6.686, "c": 12.258, "alpha": 74.93, "beta": 89.64, "gamma": 78.12}, "sites": [["Cr", "2i", 0.1523, 0.3729, 0.246], ["Cr", "2i", 0.2069, 0.1655, 0.605], ["Cr", "2i", 0.2295, 0.7642, 0.0266], ["Cr", "2i", 0.3482, 0.6439, 0.5684], ["O", "1a", 0, 0, 0], ["O", "2i", 0.0754, 0.7126, 0.4523], ["O", "2i", 0.1147, 0.5886, 0.6902], ["O", "2i", 0.1176, 0.543, 0.1059], ["O", "2i", 0.1962, 0.1154, 0.7388], ["O", "2i", 0.2302, 0.1311, 0.2442], ["O", "2i", 0.3025, 0.9456, 0.5628], ["O", "2i", 0.3183, 0.7166, 0.9097], ["O", "2i", 0.3692, 0.4315, 0.3179], ["O", "2i", 0.4118, 0.3396, 0.5574], ["O", "2i", 0.4622, 0.7884, 0.0939]]}}, "values": {"formation_energy_eV_per_atom": -1.688, "energy_above_hull_meV_per_atom": 38, "band_gap_eV": 1.5, "gap_is_direct": false, "least_direct_gap_eV": 1.57, "density_g_per_cm3": 3.08, "volume_Å3_per_atom": 14.0, "magnetic_order": "antiferromagnetic", "kind_of_order_is_decided_in_this_method": true, "net_moment_μB_per_formula_unit": 0.0, "dimensions_of_bonding": 3, "is_polar": false, "nearest_neighbours_Å": {"Cr–O": 1.56}, "neighbours": {"Cr1, Cr2 and Cr3": "4 O at 1.56 to 1.75 Å [CrO₄ tetrahedron, uneven bonds]", "Cr4": "6 O at 1.92 to 2.00 Å [CrO₆ octahedron, angles 80 to 94°]", "O1": "2 Cr at 1.74 Å (180° apart)", "O2, O3, O7 and O9": "2 Cr (1 at 1.64 and 1 at 1.92 to 1.94 Å) (147 to 171° apart)", "O4": "2 Cr at 1.74 and 1.75 Å (141° apart)", "O5, O6, O8 and O11": "1 Cr at 1.56 to 1.57 Å", "O10": "3 Cr (1 at 1.75, 1 at 1.99 and 1 at 2.00 Å)"}, "shortest_distances_of_other_pairs_Å": {"Cr–Cr": 3.06}, "lowest_mixture_of_other_formulas": [{"formula": "Cr5O12", "space_group": "Pbcn", "share_of_atoms": 0.938, "formation_energy_eV_per_atom": -1.84, "structure_is_from": "the Materials Project"}, {"formula": "O2", "share_of_atoms": 0.062}], "energy_above_that_mixture_meV_per_atom": 38}, "measured": ["Measured: formation enthalpy -4743.6 kJ/mol (298 K).", "Measured: formation enthalpy -4677.7 kJ/mol, or -1.6718 eV/atom (298 K)."], "notes_on_the_results": {"notes": ["DFT reaches this structure both by itself and after a learned potential has taken the relaxation's first steps. No distortion of lower symmetry was looked for, except any that an order of spins or orbitals brings, so the crystal may be unstable against one.", "Through its 4 to 6 O, each Cr shares an edge with 0 to 1 Cr, and corners with 2 to 6 Cr (Cr–O–Cr 126 to 180°).", "Occupations of the d shells' natural orbitals, out of 1 for each spin, with U = 1 eV on Cr: Cr1, majority 0.46, 0.45, 0.43, 0.42, 0.40 and minority 0.46, 0.45, 0.43, 0.42, 0.38; Cr2, majority 0.46, 0.45 × 2, 0.43, 0.40 and minority 0.45, 0.44 × 2, 0.41, 0.39; Cr3, 0.46, 0.45, 0.44, 0.40 × 2 in both spins; Cr4, majority 0.96, 0.94 × 2, 0.30 × 2 and minority 0.24 × 2, 0.11, 0.10, 0.09."]}, "run_times": {"relaxation_and_ground_state": ["The learned potential PET-OMat, first guess at the structure, which DFT may not use (29 atoms): 20 s on 4 vCPUs (AMD EPYC).", "r²SCAN+U single point, 4 runs (29 atoms): from 19 s (24 k-points, light settings) to 80 s (105 k-points, spin-polarised) on 4 vCPUs, summing to 2.8 min.", "r²SCAN+U single point, 22 runs (spin-polarised, light settings): from 7 s (29 atoms, 24 k-points) to 24 s (58 atoms, 15 k-points) on 16 vCPUs (AMD EPYC), summing to 6.3 min.", "r²SCAN+U single point, 2 runs (spin-polarised): 4 s (29 atoms, 144 k-points) and 5 s (58 atoms, 72 k-points) on one H100 GPU.", "r²SCAN+U relaxation, 3 runs (29 atoms): from 1.8 min (18 k-points, spin-polarised, 11 steps) to 2.2 min (24 k-points, spin-polarised, 10 steps) on 4 vCPUs (Intel Xeon), summing to 6.0 min.", "r²SCAN+U relaxation (58 atoms, 16 k-points, spin-polarised, 5 steps): 5 s on one H100 GPU.", "r²SCAN+U relaxation (29 atoms, 105 k-points, 5 steps): 77 s on 16 vCPUs (Intel Xeon).", "r²SCAN+U single point with band energies, 2 runs (58 atoms, 72 k-points, spin-polarised): 6 s (bands at 15 k-points) and 8 s (bands at 64 k-points) on one H100 GPU.", "r²SCAN+U single point with band energies (58 atoms, 72 k-points, bands at 89 k-points, spin-polarised): 3.9 min on 16 vCPUs (AMD EPYC).", "Together these used 3.7 vCPU-hours and 29 s of an H100."]}}